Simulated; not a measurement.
{"formula": "Sc2W3O12", "space_group": "P2/c", "property": "Bader charges", "method": {"name": "r²SCAN, with Bader's analysis of the density", "program": "our DFT code", "known_error": "In our tests on over 100 crystals, our DFT code's and VASP's mean charges of an element differed by 0.01 e in the median, and by about 0.3 e at most, in perchlorates, where our DFT code's match a calculation with all the electrons."}, "notes": ["Sites are numbered by element in the order of the structure's list, and are given only where an element's atoms differ by 0.05 e or more.", "A Bader charge is not an oxidation state: in a salt it's usually smaller, and in an alloy it also counts how the atoms share the space.", "Our own script averages the atoms' charges, and gives any maximum of the density on a bond between two like atoms of a non-metal or metalloid to those atoms.", "The values leave out spin–orbit coupling.", "The remaining notes are on the crystal's structure and ground state.", "In a wide-gap oxide of Ti, V, Nb, Ta, Mo or W, the gap in r²SCAN is typically 0 to 15% below the measured edge of absorption, by our tests."], "structure": {"cell": {"a": 6.9, "b": 5.765, "c": 10.786, "beta": 107.21}, "sites": [["Sc", "4g", 0.1872, 0.1674, 0.0964], ["W", "2e", 0, 0.6846, 0.25], ["W", "4g", 0.3337, 0.3231, 0.4283], ["O", "4g", 0.142, 0.3857, 0.9294], ["O", "4g", 0.1406, 0.1298, 0.457], ["O", "4g", 0.1702, 0.1194, 0.7125], ["O", "4g", 0.1917, 0.3928, 0.2445], ["O", "4g", 0.4677, 0.405, 0.593], ["O", "4g", 0.489, 0.1331, 0.11]], "relaxed_in": "r²SCAN", "starting_structure": "a calculated one from the Materials Project"}, "values": {"mean_charges_e": {"Sc": 2.18, "W": 3.11, "O": -1.14}, "charges_of_unlike_sites_e": {"O1": -1.24, "O2": -1.19, "O3": -1.04, "O4": -1.25, "O5": -1.05, "O6": -1.08}, "mean_basin_volumes_Å3": {"Sc": 8.6, "W": 8.9, "O": 13.4}}, "ground_state": {"method": "r²SCAN", "program": "our DFT code", "energy_above_hull_meV_per_atom": 23, "magnetic_order": "none"}, "notes_on_the_results": {"notes": ["The remaining notes are on the crystal's structure and ground state.", "The crystal lies 23 meV per atom above another structure of this formula, a measured one (COD 4001188) in space group Pbcn."]}, "run_times": {"this_property": ["Our DFT code, r²SCAN single point with Bader charges (34 atoms, 100 k-points): 26 s on 16 vCPUs (AMD EPYC)."]}}